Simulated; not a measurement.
{"series": "H replaced by X (6.3 per nm², or 1 for each (1×1) cell of the unreconstructed face), on Ge(100)-(2×1), with one H on each dimer atom", "what_changes": "the halogen X", "about": "These values are gathered from the members' own records, and the series may have further members that aren't given here. A pair of members is compared in the methods that have both. The methods disagree on it if two put it in opposite orders, each by more than any stated margin, and it's otherwise too close to tell if one is within that margin. Signs are counted likewise. A percentage is null where the mean size is within the margin. Agreement between methods doesn't show that they're right.", "quantities": [{"quantity": "the mean energy of H(surface) + HX(g) → X(surface) + H₂(g), in eV", "methods_and_checks": ["r²SCAN+rVV10, on the lowest structures that a search on learned potentials and DFT's relaxations found. A mean or a change counts from the starting surface. RPBE, rev-vdW-DF2 and HSE06 are single points on the r²SCAN+rVV10 structures and lattice, and of those only rev-vdW-DF2 has dispersion. The cell keeps the untreated lattice, so a modified layer can be strained. Energies have no zero-point, thermal or spin–orbit terms, and none is a barrier. Against measurements, r²SCAN+rVV10 overbound atoms on metals by a mean 12% of their bonds (28% for halogens), where RPBE erred by 5%, and its shifts of levels were off by 38%. Both missed our marks. No binding energy was checked on a semiconductor."], "members": [{"member": "F", "note": "The added atoms lie on the surface, and break none of its back bonds.", "r²SCAN+rVV10": -0.28, "RPBE": -0.2, "rev-vdW-DF2": -0.28, "HSE06": -0.08}, {"member": "Cl", "note": "The added atoms lie on the surface, and break none of its back bonds.", "r²SCAN+rVV10": -0.62, "RPBE": -0.44, "rev-vdW-DF2": -0.65, "HSE06": -0.42}, {"member": "Br", "note": "The added atoms lie on the surface, and break none of its back bonds.", "r²SCAN+rVV10": -0.81, "RPBE": -0.56, "rev-vdW-DF2": -0.82, "HSE06": -0.58}, {"member": "I", "note": "The added atoms lie on the surface, and break none of its back bonds.", "r²SCAN+rVV10": -0.89, "RPBE": -0.54, "rev-vdW-DF2": -0.91, "HSE06": -0.61}], "agreement": {"margin": 0.03, "all methods": {"on_each_member's_sign": {"agree": 4, "disagree": 0}, "on_each_pair's_order": {"agree": 5, "disagree": 0, "too_close_to_tell": 1}}, "RPBE against r²SCAN+rVV10": {"on_each_member's_sign": {"agree": 4, "disagree": 0}, "on_each_pair's_order": {"agree": 5, "disagree": 0, "too_close_to_tell": 1}, "mean_difference": 0.215, "mean_absolute_difference_as_percent_of_the_mean_size": 33.1, "mean_absolute_difference_in_changes_between_members_as_percent_of_their_mean_size": 43.6}, "rev-vdW-DF2 against r²SCAN+rVV10": {"on_each_member's_sign": {"agree": 4, "disagree": 0}, "on_each_pair's_order": {"agree": 6, "disagree": 0}, "mean_difference": -0.015, "mean_absolute_difference_as_percent_of_the_mean_size": 2.3, "mean_absolute_difference_in_changes_between_members_as_percent_of_their_mean_size": 5.0}, "HSE06 against r²SCAN+rVV10": {"on_each_member's_sign": {"agree": 4, "disagree": 0}, "on_each_pair's_order": {"agree": 5, "disagree": 0, "too_close_to_tell": 1}, "mean_difference": 0.228, "mean_absolute_difference_as_percent_of_the_mean_size": 35.0, "mean_absolute_difference_in_changes_between_members_as_percent_of_their_mean_size": 13.4}}}, {"quantity": "the rise of the vacuum level over the slab's inside, in eV", "methods_and_checks": ["r²SCAN+rVV10, on the lowest structures that a search on learned potentials and DFT's relaxations found. A mean or a change counts from the starting surface. RPBE, rev-vdW-DF2 and HSE06 are single points on the r²SCAN+rVV10 structures and lattice, and of those only rev-vdW-DF2 has dispersion. The cell keeps the untreated lattice, so a modified layer can be strained. Energies have no zero-point, thermal or spin–orbit terms, and none is a barrier. Against measurements, r²SCAN+rVV10 overbound atoms on metals by a mean 12% of their bonds (28% for halogens), where RPBE erred by 5%, and its shifts of levels were off by 38%. Both missed our marks. No binding energy was checked on a semiconductor."], "members": [{"member": "F", "r²SCAN+rVV10": 2.41, "RPBE": 2.25, "rev-vdW-DF2": 2.31, "HSE06": 2.55}, {"member": "Cl", "r²SCAN+rVV10": 1.58, "RPBE": 1.49, "rev-vdW-DF2": 1.48, "HSE06": 1.67}, {"member": "Br", "r²SCAN+rVV10": 1.25, "RPBE": 1.13, "rev-vdW-DF2": 1.13, "HSE06": 1.31}, {"member": "I", "r²SCAN+rVV10": 0.84, "RPBE": 0.72, "rev-vdW-DF2": 0.73, "HSE06": 0.89}], "agreement": {"margin": 0.03, "all methods": {"on_each_member's_sign": {"agree": 4, "disagree": 0}, "on_each_pair's_order": {"agree": 6, "disagree": 0}}, "RPBE against r²SCAN+rVV10": {"on_each_member's_sign": {"agree": 4, "disagree": 0}, "on_each_pair's_order": {"agree": 6, "disagree": 0}, "mean_difference": -0.123, "mean_absolute_difference_as_percent_of_the_mean_size": 8.1, "mean_absolute_difference_in_changes_between_members_as_percent_of_their_mean_size": 4.2}, "rev-vdW-DF2 against r²SCAN+rVV10": {"on_each_member's_sign": {"agree": 4, "disagree": 0}, "on_each_pair's_order": {"agree": 6, "disagree": 0}, "mean_difference": -0.108, "mean_absolute_difference_as_percent_of_the_mean_size": 7.1, "mean_absolute_difference_in_changes_between_members_as_percent_of_their_mean_size": 1.4}, "HSE06 against r²SCAN+rVV10": {"on_each_member's_sign": {"agree": 4, "disagree": 0}, "on_each_pair's_order": {"agree": 6, "disagree": 0}, "mean_difference": 0.085, "mean_absolute_difference_as_percent_of_the_mean_size": 5.6, "mean_absolute_difference_in_changes_between_members_as_percent_of_their_mean_size": 6.0}}}, {"quantity": "the energy to take off GeX(g), in eV", "methods_and_checks": ["r²SCAN+rVV10. Each value is one local removal from the lowest structure that a search found, with ligands from within 5 Å. What stays behind was only relaxed, so a value is an upper bound, and can jump by several eV between members with the atom that was within reach and how well its hole heals. All the methods share those structures, so their agreement doesn't make such a jump a trend in etching. None has been checked against a measurement. RPBE, rev-vdW-DF2 and HSE06 are single points on the r²SCAN+rVV10 structures and lattice, and of those only rev-vdW-DF2 has dispersion. The cell keeps the untreated lattice, so a modified layer can be strained. Energies have no zero-point, thermal or spin–orbit terms, and none is a barrier."], "members": [{"member": "F", "note": "Bonds cut: 3 Ge–Ge. It had 1 of its 1 ligand already.", "r²SCAN+rVV10": 4.34, "RPBE": 3.07, "rev-vdW-DF2": 3.49, "HSE06": 4.21}, {"member": "Cl", "note": "Bonds cut: 3 Ge–Ge. It had 1 of its 1 ligand already. With the rest in its lowest known form it would be 4.51 eV in r²SCAN+rVV10.", "r²SCAN+rVV10": 4.74, "RPBE": 3.3, "rev-vdW-DF2": 3.93, "HSE06": 4.5}, {"member": "Br", "note": "Bonds cut: 3 Ge–Ge. It had 1 of its 1 ligand already.", "r²SCAN+rVV10": 4.8, "RPBE": 3.2, "rev-vdW-DF2": 3.96, "HSE06": 4.5}, {"member": "I", "note": "Bonds cut: 3 Ge–Ge. It had 1 of its 1 ligand already. Its own record lists a doubt.", "r²SCAN+rVV10": 4.21, "RPBE": 2.43, "rev-vdW-DF2": 3.33, "HSE06": 3.81}], "agreement": {"margin": 0.03, "all methods": {"on_each_member's_sign": {"agree": 4, "disagree": 0}, "on_each_pair's_order": {"agree": 5, "disagree": 1}}, "RPBE against r²SCAN+rVV10": {"on_each_member's_sign": {"agree": 4, "disagree": 0}, "on_each_pair's_order": {"agree": 5, "disagree": 1}, "mean_difference": -1.52, "mean_absolute_difference_as_percent_of_the_mean_size": 33.7, "mean_absolute_difference_in_changes_between_members_as_percent_of_their_mean_size": 77.9}, "rev-vdW-DF2 against r²SCAN+rVV10": {"on_each_member's_sign": {"agree": 4, "disagree": 0}, "on_each_pair's_order": {"agree": 5, "disagree": 0, "too_close_to_tell": 1}, "mean_difference": -0.845, "mean_absolute_difference_as_percent_of_the_mean_size": 18.7, "mean_absolute_difference_in_changes_between_members_as_percent_of_their_mean_size": 10.1}, "HSE06 against r²SCAN+rVV10": {"on_each_member's_sign": {"agree": 4, "disagree": 0}, "on_each_pair's_order": {"agree": 5, "disagree": 0, "too_close_to_tell": 1}, "mean_difference": -0.267, "mean_absolute_difference_as_percent_of_the_mean_size": 5.9, "mean_absolute_difference_in_changes_between_members_as_percent_of_their_mean_size": 40.1}}}, {"quantity": "the energy to take off GeX₂(g), in eV", "methods_and_checks": ["r²SCAN+rVV10. Each value is one local removal from the lowest structure that a search found, with ligands from within 5 Å. What stays behind was only relaxed, so a value is an upper bound, and can jump by several eV between members with the atom that was within reach and how well its hole heals. All the methods share those structures, so their agreement doesn't make such a jump a trend in etching. None has been checked against a measurement. RPBE, rev-vdW-DF2 and HSE06 are single points on the r²SCAN+rVV10 structures and lattice, and of those only rev-vdW-DF2 has dispersion. The cell keeps the untreated lattice, so a modified layer can be strained. Energies have no zero-point, thermal or spin–orbit terms, and none is a barrier."], "members": [{"member": "F", "note": "Bonds cut: 3 Ge–Ge and 1 Ge–F. It had 1 of its 2 ligands, and took 1 from other atoms.", "r²SCAN+rVV10": 2.93, "RPBE": 1.34, "rev-vdW-DF2": 1.84, "HSE06": 2.62}, {"member": "Cl", "note": "Bonds cut: 3 Ge–Ge and 1 Ge–Cl. It had 1 of its 2 ligands, and took 1 from other atoms. With the rest in its lowest known form it would be 3.43 eV in r²SCAN+rVV10.", "r²SCAN+rVV10": 3.69, "RPBE": 1.76, "rev-vdW-DF2": 2.63, "HSE06": 3.2}, {"member": "Br", "note": "Bonds cut: 3 Ge–Ge and 1 Ge–Br. It had 1 of its 2 ligands, and took 1 from other atoms.", "r²SCAN+rVV10": 3.82, "RPBE": 1.63, "rev-vdW-DF2": 2.72, "HSE06": 3.22}, {"member": "I", "note": "Bonds cut: 3 Ge–Ge and 1 Ge–I. It had 1 of its 2 ligands, and took 1 from other atoms.", "r²SCAN+rVV10": 3.52, "RPBE": 1.05, "rev-vdW-DF2": 2.46, "HSE06": 2.76}], "agreement": {"margin": 0.03, "all methods": {"on_each_member's_sign": {"agree": 4, "disagree": 0}, "on_each_pair's_order": {"agree": 4, "disagree": 2}}, "RPBE against r²SCAN+rVV10": {"on_each_member's_sign": {"agree": 4, "disagree": 0}, "on_each_pair's_order": {"agree": 4, "disagree": 2}, "mean_difference": -2.04, "mean_absolute_difference_as_percent_of_the_mean_size": 58.6, "mean_absolute_difference_in_changes_between_members_as_percent_of_their_mean_size": 102.1}, "rev-vdW-DF2 against r²SCAN+rVV10": {"on_each_member's_sign": {"agree": 4, "disagree": 0}, "on_each_pair's_order": {"agree": 6, "disagree": 0}, "mean_difference": -1.08, "mean_absolute_difference_as_percent_of_the_mean_size": 30.9, "mean_absolute_difference_in_changes_between_members_as_percent_of_their_mean_size": 5.3}, "HSE06 against r²SCAN+rVV10": {"on_each_member's_sign": {"agree": 4, "disagree": 0}, "on_each_pair's_order": {"agree": 5, "disagree": 0, "too_close_to_tell": 1}, "mean_difference": -0.54, "mean_absolute_difference_as_percent_of_the_mean_size": 15.5, "mean_absolute_difference_in_changes_between_members_as_percent_of_their_mean_size": 51.4}}}, {"quantity": "the energy to take off GeX₄(g), in eV", "methods_and_checks": ["r²SCAN+rVV10. Each value is one local removal from the lowest structure that a search found, with ligands from within 5 Å. What stays behind was only relaxed, so a value is an upper bound, and can jump by several eV between members with the atom that was within reach and how well its hole heals. All the methods share those structures, so their agreement doesn't make such a jump a trend in etching. None has been checked against a measurement. RPBE, rev-vdW-DF2 and HSE06 are single points on the r²SCAN+rVV10 structures and lattice, and of those only rev-vdW-DF2 has dispersion. The cell keeps the untreated lattice, so a modified layer can be strained. Energies have no zero-point, thermal or spin–orbit terms, and none is a barrier."], "members": [{"member": "F", "note": "Bonds cut: 3 Ge–Ge and 3 Ge–F. It had 1 of its 4 ligands, and took 3 from other atoms. With the rest in its lowest known form it would be 3.64 eV in r²SCAN+rVV10.", "r²SCAN+rVV10": 3.77, "RPBE": 2.51, "rev-vdW-DF2": 2.97, "HSE06": 3.36}, {"member": "Cl", "note": "Bonds cut: 3 Ge–Ge and 3 Ge–Cl. It had 1 of its 4 ligands, and took 3 from other atoms.", "r²SCAN+rVV10": 4.59, "RPBE": 2.58, "rev-vdW-DF2": 3.66, "HSE06": 3.91}, {"member": "Br", "note": "Bonds cut: 3 Ge–Ge and 3 Ge–Br. It had 1 of its 4 ligands, and took 3 from other atoms.", "r²SCAN+rVV10": 4.89, "RPBE": 2.46, "rev-vdW-DF2": 3.87, "HSE06": 4.03}, {"member": "I", "note": "Bonds cut: 3 Ge–Ge and 3 Ge–I. It had 1 of its 4 ligands, and took 3 from other atoms.", "r²SCAN+rVV10": 4.85, "RPBE": 1.76, "rev-vdW-DF2": 3.81, "HSE06": 3.66}], "agreement": {"margin": 0.03, "all methods": {"on_each_member's_sign": {"agree": 4, "disagree": 0}, "on_each_pair's_order": {"agree": 2, "disagree": 4}}, "RPBE against r²SCAN+rVV10": {"on_each_member's_sign": {"agree": 4, "disagree": 0}, "on_each_pair's_order": {"agree": 2, "disagree": 4}, "mean_difference": -2.2, "mean_absolute_difference_as_percent_of_the_mean_size": 48.6, "mean_absolute_difference_in_changes_between_members_as_percent_of_their_mean_size": 163.3}, "rev-vdW-DF2 against r²SCAN+rVV10": {"on_each_member's_sign": {"agree": 4, "disagree": 0}, "on_each_pair's_order": {"agree": 6, "disagree": 0}, "mean_difference": -0.947, "mean_absolute_difference_as_percent_of_the_mean_size": 20.9, "mean_absolute_difference_in_changes_between_members_as_percent_of_their_mean_size": 22.4}, "HSE06 against r²SCAN+rVV10": {"on_each_member's_sign": {"agree": 4, "disagree": 0}, "on_each_pair's_order": {"agree": 5, "disagree": 1}, "mean_difference": -0.785, "mean_absolute_difference_as_percent_of_the_mean_size": 17.3, "mean_absolute_difference_in_changes_between_members_as_percent_of_their_mean_size": 69.6}}}]}